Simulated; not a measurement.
{"step": "Ti(CH3CH(CH3)O)2* → Ti(CH3CH(CH3)O)* + CH3CH(CH3)O*", "face": "C49-TiSi₂(021)", "about": "Part of a network of reactions for the thermal atomic layer deposition of TiSi2 on itself. The slab was cut from the crystal at rev-vdW-DF2's lattice (a = 3.537, b = 13.585, c = 3.572 Å), and is 8.6 Å thick, with its lowest 56% of atoms held and Si outermost. In rev-vdW-DF2 it had the lowest surface energy, by only 0.1%, of 34 endings of 9 low-index faces that aren't polar, each in its smallest cell, at chemical potentials midway between those of the film's equilibria with its two neighbouring solids. In rev-vdW-DF2's tests of this slab with Cl, CO and an adatom, a finer k-mesh than the energies' moved an energy of adsorption by up to 0.010 eV (0.7%), a wider cell (where the site was the same) by 0.01 eV (0.8%), and more held layers by 0.04 eV (3.3%), where the percentages are of those energies' mean size. By rev-vdW-DF2's static energies this ending would take up more Si even at the film's Si-poor limit, so a lone fragment here binds to a face that would probably be partly covered. The solid TiSi2 of a cycle's reactions is the usual form, against which this one's static energy is -0.015 eV an atom in rev-vdW-DF2. The film is taken to be this form of the crystal, though it may grow in another, or be amorphous.", "method": "Plane-wave PAW DFT in our DFT code. rev-vdW-DF2 made the structures and vibrations, from starts that learned potentials proposed, and r²SCAN+rVV10, optB88-vdW and RPBE are single points on those structures. optB88-vdW is close kin to rev-vdW-DF2, so their agreement shows little, and RPBE has no dispersion, so it binds large fragments too weakly. A star marks what is adsorbed. Each fragment is alone in its cell on a clean face, where a film that grows is crowded and rough. Energies are electronic, with no zero-point energy unless they say so. The slab is Ti30Si60, with its lowest 50 atoms held, in a cell of 1.36 nm² by 27.5 Å, with a dipole correction. Its k-mesh is 2×2 shifted for structures and 3×3 for energies, which are extrapolated from a Gaussian smearing of 0.2 eV. Each energy had a search for lower electronic states. rev-vdW-DF2's also tested for a magnet, and the other methods have spin only where it found one. Wavenumbers are with the slab held still, so by the reduced mass the stretch of a bond to one of its atoms is too low, by up to about half where that atom is much the lighter. Reactants and products are each at their lowest found, and apart, from runs that aren't among those timed here. Atoms count as bonded within 1.22 times the sum of their covalent radii plus 0.1 Å, and hollows of different stacking aren't told apart.", "search": "The learned potential PET-MAD began 18 scans and 40 guesses with the bonds half made, and refined the lowest, which it also tried at 24 other places. Another learned potential climbed from 32 copies of the lowest tops. DFT tried 3 of the lowest paths, and a lower one may exist. Moves between sites and conformers are taken to be faster than the step. One calculator jumped between all these structures, which is the likely cause of any warning on its trajectory's energy.", "known_errors": ["Against 15 barriers of small molecules on Ru, Rh, Ir and NiAl, derived from measurements (three are those of functionals that match molecular beams, one of them RPBE), the mean absolute error was 0.41 eV (46% of the mean size) in rev-vdW-DF2, 0.50 (55%) in r²SCAN+rVV10, 0.35 (39%) in optB88-vdW and 0.16 (18%) in RPBE. On average rev-vdW-DF2 put the 7 from the gas 0.56 eV (77%) too low, the 5 splittings on the surface 0.29 eV (31%) too low and the 3 recombinations 0.28 eV (22%) too high. In rev-vdW-DF2, 29 differences between them of over 0.2 eV (0.87 on average) were 58% off, and 86% had the right sign. So rev-vdW-DF2 missed our pass mark (0.2 eV and 25%, with differences under 50% off and 85% right in sign). RPBE met it. Trends between faces are barely tested. No measured case had a halogen, a precursor or a large ligand, or was on Mo or a silicide.", "In all 26 whole reactions that were checked against tabulated enthalpies (of metal halides, carbonyls and RuO₄), all four methods put the way from the gaseous precursor to the film too far uphill, by a mean 1.6 to 1.9 eV a molecule (47% to 57% of the mean size). Their spread doesn't show this error, and how it's shared among the steps is unknown.", "A random 162 steps were searched again on PET-MAD alone, about three times as hard and from another seed. In rev-vdW-DF2 its top was over 0.1 eV lower (about 14% of a typical barrier) in 24, and that much higher in 11. Only 10 of the lower ones were converged saddles that lead to the products, and those were at most 0.5 eV lower.", "As a test of the program alone, VASP made r²SCAN+rVV10 single points on the same structures for 1099 steps of smaller fragments without spin. Its barriers differed from our DFT code's by a mean 0.004 eV (0.6% of their mean size), and by at most 0.03."], "outcome": "The top is a saddle that was converged on DFT's forces, with a negative curvature along its mode. DFT relaxations from its two sides gave the structures before and after it. Those could stop at 0.05 eV/Å, so either may be a shelf and no true minimum.", "top_above_the_reactants_eV": {"rev-vdW-DF2": 0.53, "r²SCAN+rVV10": 0.4, "optB88-vdW": 0.59, "RPBE": -0.02, "range": "0.61 eV, 158% of their mean size (0.19 eV without RPBE)"}, "reaction_energy_eV": {"rev-vdW-DF2": -0.22, "r²SCAN+rVV10": -0.31, "optB88-vdW": -0.13, "RPBE": -0.48, "range": "0.35 eV, 123% of their mean size (0.18 eV without RPBE)", "signs": "agree"}, "rates": {"about": "By transition-state theory, at kT/h over the highest in free energy of the top and the two sides, with no tunnelling, diffusion or count of equivalent paths. Where two fragments meet, a constant is per site, and is to be multiplied by both coverages. The adsorbate's atoms vibrate harmonically on a rigid slab, with imaginary modes and those under 50 cm⁻¹ raised to that, which understates the entropy of what is loosely bound.", "°C": [200, 300, 400], "forward": {"rev-vdW-DF2_zero_point_change_to_the_top_eV": -0.02, "rev-vdW-DF2_prefactor_over_the_top_at_300_°C_per_s": "1.7e+13", "log10_rate_constant_per_s": {"rev-vdW-DF2": [7.8, 8.8, 9.5], "r²SCAN+rVV10": [9.1, 9.9, 10.4], "optB88-vdW": [7.1, 8.2, 9.0], "RPBE": [13.0, 13.1, 13.1], "range": [5.9, 4.9, 4.1], "range_without_RPBE": [2.0, 1.7, 1.4]}}, "backward": {"rev-vdW-DF2_zero_point_change_to_the_top_eV": -0.02, "rev-vdW-DF2_prefactor_over_the_top_at_300_°C_per_s": "3.8e+12", "log10_rate_constant_per_s": {"rev-vdW-DF2": [4.7, 6.1, 7.1], "r²SCAN+rVV10": [5.2, 6.5, 7.4], "optB88-vdW": [5.1, 6.4, 7.4], "RPBE": [7.3, 8.2, 8.9], "range": [2.6, 2.1, 1.8], "range_without_RPBE": [0.5, 0.4, 0.3]}}}, "in_rev-vdW-DF2": {"apart": {"Ti(CH3CH(CH3)O)2*": "Ti to 3 Si and 3 Ti; O to 1 Ti", "Ti(CH3CH(CH3)O)*": "Ti to 4 Si and 2 Ti", "CH3CH(CH3)O*": "O to 1 Si and 1 Ti"}, "along_the_path": {"before": {"eV_against_the_top_on_the_structures_mesh": -0.2, "parting_Ti1–O23_Å": 2.06, "bonded": "Ti to 4 Si and 2 Ti; O to 1 Si"}, "top": {"eV_against_the_top_on_the_structures_mesh": 0.0, "parting_Ti1–O23_Å": 2.75, "bonded": "Ti to 4 Si and 2 Ti; O to 1 Si"}, "after": {"eV_against_the_top_on_the_structures_mesh": -0.13, "parting_Ti1–O23_Å": 3.59, "bonded": "Ti to 4 Si and 2 Ti; O to 1 Si"}}, "at_the_top": {"bonds_to_the_slab_Å": {"Ti1–Si(s)": [2.53, 2.54, 2.77, 2.9], "Ti1–Ti(s)": [2.95, 2.97], "O23–Si(s)": [1.7]}, "own_bonds_Å": {"C2–C6": 1.52, "C6–C8": 1.52, "Ti1–O12": 1.78, "C6–O12": 1.42, "C13–C17": 1.52, "C17–C19": 1.52, "C17–O23": 1.45}, "bader_charge_e": 0.1, "bader_charges_e": {"Ti1": 1.42, "C2": 0.03, "C6": 0.53, "C8": 0.03, "O12": -1.09, "C13": 0.03, "C17": 0.47, "C19": 0.03, "O23": -1.34}, "work_function_eV": {"clean": 4.95, "with_it": 4.24}, "d_band_centre_of_the_bonded_atoms_when_clean_eV": 1.01, "moment_of_the_cell_μB": 0.74, "largest_move_of_a_slab_atom_Å": 0.22, "wavenumbers_cm-1": "42i 37 44 55 62 66 86 96 106 149 161 189 226 227 228 243 265 299 341 403 423 431 460 567 594 831 843 901 905 914 915 920 995 1083 1111 1112 1125 1146 1155 1303 1310 1311 1320 1343 1349 1359 1365 1424 1425 1428 1429 1436 1438 1450 1451 2858 2883 2936 2938 2940 2945 3002 3009 3009 3010 3014 3018 3021 3023", "structure_Å": "Ti1 0.00 0.00 0.84; C2 -0.28 -2.55 3.68; H3 -0.61 -3.11 2.79; H4 -0.62 -3.08 4.58; H5 0.82 -2.51 3.69; C6 -0.86 -1.14 3.66; H7 -0.52 -0.58 4.56; C8 -2.38 -1.13 3.60; H9 -2.80 -1.62 4.49; H10 -2.73 -1.68 2.71; H11 -2.77 -0.10 3.55; O12 -0.34 -0.44 2.53; C13 0.52 2.72 3.78; H14 -0.46 2.62 3.28; H15 0.44 3.52 4.53; H16 0.74 1.77 4.29; C17 1.61 3.05 2.78; H18 1.34 3.97 2.23; C19 2.98 3.21 3.40; H20 3.27 2.28 3.92; H21 3.74 3.43 2.64; H22 2.97 4.03 4.14; O23 1.66 1.96 1.81; Si(s) -0.33 -0.37 -1.89; Ti(s) -0.49 2.18 -1.11; Ti(s) 2.21 -0.16 -1.10; Si(s) -2.26 0.23 -0.30; Si(s) 0.53 -2.20 -0.30; Si(s) 1.86 2.11 0.13"}}, "doubts": ["Some of these results are doubtful; see the notes after them."], "notes_on_the_results": {"doubts": ["Ti(CH3CH(CH3)O)2* moves an atom of the slab by 1.24 Å, so it doesn't simply lie on the face as that was cut."]}, "run_times": ["a search for a fragment's poses with the learned potential PET-MAD (113 atoms): 1,363 s on 16 vCPUs (Intel Xeon).", "a search for a step's saddles with the learned potential PET-MAD (113 atoms): 1,153 s on 16 vCPUs (AMD EPYC).", "rev-vdW-DF2 search for a saddle and its ends in our DFT code, with the learned potential PET-MAD choosing the steps, 2 runs (113 atoms): 979 to 2,073 s each on 16 vCPUs (AMD EPYC).", "rev-vdW-DF2 relaxation of a slab in our DFT code (90 atoms): 52 s on 16 vCPUs (Intel Xeon).", "rev-vdW-DF2 single point on a slab in our DFT code, with a search for lower electronic states, 2 runs (90 atoms): 22 to 345 s each on 16 vCPUs (AMD EPYC).", "r²SCAN+rVV10 single point on a slab in our DFT code, with a search for lower electronic states (90 atoms): 124 s on 16 vCPUs (AMD EPYC).", "optB88-vdW single point on a slab in our DFT code, with a search for lower electronic states (90 atoms): 68 s on 16 vCPUs (Intel Xeon).", "RPBE single point on a slab in our DFT code, with a search for lower electronic states (90 atoms): 38 s on 16 vCPUs (AMD EPYC).", "searches for saddles and their ends with a learned potential, and not DFT (113 atoms): 25 s on one shared H100.", "rev-vdW-DF2 single point on a slab in our DFT code, with a search for lower electronic states (113 atoms): 171 s on 32 vCPUs (AMD EPYC).", "r²SCAN+rVV10 single point on a slab in our DFT code, with a search for lower electronic states (113 atoms): 217 s on 32 vCPUs (AMD EPYC).", "optB88-vdW single point on a slab in our DFT code, with a search for lower electronic states (113 atoms): 105 s on 32 vCPUs (AMD EPYC).", "RPBE single point on a slab in our DFT code, with a search for lower electronic states (113 atoms): 359 s on 32 vCPUs (AMD EPYC).", "rev-vdW-DF2 force constants of an adsorbate by finite differences in our DFT code, 4 runs (113 atoms): 758 to 2,478 s each on 16 vCPUs (AMD EPYC, Intel Xeon)."]}